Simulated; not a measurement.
{"title": "A matched pair for the selective deposition of HfO₂: HfCl₄, with BuPO₃H₂ as the inhibitor, on oxidised W and on SiO₂", "precursor": "HfCl₄ [hafnium tetrachloride]", "inhibitor": "BuPO₃H₂ [butylphosphonic acid]", "co-reactant": "H₂O [water]", "series": ["Selective deposition: HfCl₄ [hafnium tetrachloride], after BuPO₃H₂ [butylphosphonic acid], on two surfaces. The first is each member in turn, and the second is amorphous SiO₂ with 4.1 OH per nm²", "Selective deposition: HfCl₄ [hafnium tetrachloride], after each inhibitor, on two surfaces. The first is amorphous WO₃ with 4.1 OH per nm² (a model of tungsten's native oxide), and the second is amorphous SiO₂ with 4.1 OH per nm²"], "method": "Plane-wave PAW DFT, on periodic slabs. Learned potentials quenched any glass and proposed the poses and paths, and r²SCAN+rVV10 refined the lowest, so it gives the structures, bond lengths and charges. The other functionals' energies are single points on those structures, with hybrids only where the slab has a gap. A lower pose or path may exist, and only a few sorts of first reaction were searched. On a layer those were up to three sorts at what is left of the surface, and one attack on the inhibitor.", "known_errors": "Such calculations failed our test of whether they predict a measured selectivity. A kinetic rule, which we fixed beforehand, turned their energies into a call of growth on one surface, on the other, or with no selectivity. It was right for 22 of 50 published cases (44%), where always saying “no selectivity” is right for 25. Of the 25 selective cases it got 6 and had 3 backwards, and it called 9 of the other 25 selective. Where all the functionals agreed it was right for 19 of 38. On 24 further cases it got 11, as does that same guess. This tests the slabs, the energies and that rule together, and says nothing of any one energy's accuracy. The simpler comparisons of rates that are given here weren't tested themselves, and neither they nor the methods' agreement should be read as a forecast of whether or where a film grows. Each surface is one small, ideal patch, which is taken to stay as it is. A rate is that of the most reactive site that was found, however scarce, so a face with few such sites can seem as reactive as one with many. Steps, grain boundaries, dirt, later reactions, the precursor's decomposition in the gas and the growth of nuclei are left out, so a ratio of first steps' rates isn't a film's selectivity. This method's transition states missed our check against measurements: r²SCAN+rVV10 put 18 of 19, mostly of small molecules on silicon and metals, lower against the gas than experiments do, and was off by 0.38 eV on average (76% of their mean size, or 3.7 decades in a rate at 250 °C), and rev-vdW-DF2 by 0.30 eV (59%). A second check judged r²SCAN+rVV10's mean errors by pass marks that we fixed beforehand. Its measurements are mostly of small molecules, and its desorptions mostly of weakly bound ones, near 200 K. The 55 free-energy barriers to desorption from metals were 22% off, mostly too high, which passes, but is no better than guessing one value for all (rev-vdW-DF2 was 30% off, mostly too low, and misses). Without Au and Ag r²SCAN+rVV10's error is 32%, which would miss. The 31 on bare oxides and graphite were 18% off, which passes (rev-vdW-DF2 was 29% off, and misses). The 20 prefactors of desorption were 1.5 decades off, mostly too high, which only just passes, but is no better than guessing one value for all. The 16 free-energy barriers to a first reaction on metals were 26% off, mostly too low, which misses (rev-vdW-DF2 was 26% off, mostly too low, and misses). The 14 free-energy barriers to a layer's decomposition on metals were 51% off, mostly too high, which misses, and is no better than guessing one value for all (rev-vdW-DF2 was 50% off, and misses). The worst was four times too high, in a perfect layer that left its fragments no free site, and 3 more layers gave no value. The 10 chances that a precursor reacts at a collision were 4.2 decades off, too high in 8, which misses, and is no better than guessing one value for all (rev-vdW-DF2 was 4.0 decades off, too high in 8, and misses). About half of those references are our estimates from the dose that saturates a face, whereas the calculation is for its best site. The 12 chances that H₂ or CH₄ reacts at a collision with a metal were 1.6 decades off, too high in 12, which passes (rev-vdW-DF2 was 1.0 decades off, too high in 10, and passes). The 43 full layers' densities were 27% off, which misses. On metals the outcome was right for 42 of 43 molecules that react on heating, and 18 of 27 that leave whole, which misses. Another 5 of its slowest cases hadn't ended. No rate was checked for a precursor of Mo, Ru or Hf, on a native oxide, or for any precursor on a layer. The SiO₂ slab isn't in its lowest form. The values here count from the slab as it was prepared, unless they say otherwise.", "definitions": "Energies are electronic ones, in eV, with no zero-point term. A binding energy, a top and a reaction energy count from the surface and the molecule apart, and are negative where they lie lower. A reaction's top is its highest saddle, or what stands in for one, and its products may lie higher still. Its barrier is that top above the whole molecule's bound state, as it's given. No barrier was searched between that state and the gas or a path's start, so the desorption barrier is taken as the binding's size. A reaction's values are those of the site where its path was followed, and its product may lie lower at another. A table of the fastest reaction's rates takes each method's own fastest at each temperature. But on a layer each reaction's way in from the gas was followed too, and gives the top where it's the harder step. A layer's loss counts from the intact layer, with any co-reactant apart. It's that of one of the better-held molecules, so a weaker one may go sooner, and the last ones later. A method that has no value for it is given r²SCAN+rVV10's in the fates. Those and the uptakes are a freshly dosed layer's, before any co-reactant. A star marks what is bound to the surface, and ·H a molecule or ligand that has taken up a hydrogen.", "rates": {"about": "Rates are by transition-state theory, from each named method's energies on r²SCAN+rVV10's structures, with a value for each temperature. The spread is the range of the methods' logarithms. rev-vdW-DF2 and optB88-vdW are close kin, so their agreement shows little. Gases are ideal, with their translation, rigid rotation, symmetry number and spin. Calculated vibrations are r²SCAN+rVV10's harmonic ones, of the whole molecule and of the surface's light atoms that it engages. A small imaginary one counts as real, and any under 50 cm⁻¹ is raised to that. Vibrations from the clean face are r²SCAN+rVV10's harmonic ones for the same sort of state without the inhibitor, so they leave out any entropy that crowding takes. Estimated vibrations come from a rule of ours, which turns a gas's rigid motions into soft vibrations and is fitted to calculated ones, so their prefactors are only typical ones. On 919 calculated states, most of them outside that fit, it misses the free energy's thermal part by 12% on average (about 13-fold in a rate at 280 °C), and by far more with bulky ligands, so it's shifted to match a like calculated state where there is one. Every site is taken to cover 0.2 nm², to match the calculated one, to ignore its neighbours and to trap each molecule that strikes it while it's empty. Desorption follows from that by detailed balance. “At once” marks a constant over kT/h, about 10¹³ s⁻¹, where this theory fails and no spread is given. A reaction's rate is how fast an unreacted site is converted for good, if that were its only reaction. A product can fall back until its by-product leaves, or until a further step uses it up, which is assumed to take a second. Only the time that a site spends unreacted is counted, so a rate can exceed that step's. A reaction with no barrier, whose product lies below the bound molecule, is taken straight from the gas, with no wait as that molecule, so its rate is an upper limit. A layer's group that leaves as a molecule counts as lost only once it's in the gas. The rate includes the wait for a molecule, so it can't exceed the collisions, and methods that all reach that limit may still differ on the barrier. Tunnelling, other conformers and a weakly bound molecule's free gliding are left out, so the spread isn't the whole error. These are single steps on an ideal face, and not rates of growth.", "celsius": [150, 250, 350], "pressures_Pa": {"precursor": 10, "inhibitor": 100, "co-reactant": 100}}, "surfaces": {"oxidised W": {"is": "amorphous WO₃ with 4.1 OH per nm² (a model of tungsten's native oxide)", "note": "This is one patch of 1.5 nm² of one glass, whose sites differ from each other and from other patches'. All of its W is W(VI), where a real native oxide has lower oxides and the metal beneath it, which can take or give electrons.", "slab's_band_edges_from_the_vacuum_eV": {"r²SCAN+rVV10": {"highest_filled": -8.19, "lowest_empty": -5.36}, "HSE06-D3(BJ)": {"highest_filled": -8.97, "lowest_empty": -5.14}}}, "SiO₂": {"is": "amorphous SiO₂ with 4.1 OH per nm²", "note": "This is one patch of 1.5 nm² of one glass, whose sites differ from each other and from other patches'. It has strained small rings, and hollows about 5 Å deep.", "slab's_band_edges_from_the_vacuum_eV": {"r²SCAN+rVV10": {"highest_filled": -8.15, "lowest_empty": -1.93}, "HSE06-D3(BJ)": {"highest_filled": -9.09, "lowest_empty": -1.75}}}}, "precursor_on_the_clean_surfaces": {"oxidised W": {"cell": "1.46 nm², 105 atoms before the gas, 1×1 k-points and 540 eV", "doubts": ["Some of these results are doubtful; see the notes after them."], "whole_molecule": {"held_by": "2 bonds between its Hf and the face's O and 2 hydrogen bonds between its Cl and the face's H", "shortest_distances_Å": {"its Hf to the face's O": 2.19, "its Cl to the face's H": 1.98}, "its_most_stretched_bond": "Hf–Cl, by 7%", "bader_charge_of_the_bound_molecule_e": 0.0, "binding_energy_eV": {"r²SCAN+rVV10": -1.28, "rev-vdW-DF2": -1.02, "optB88-vdW": -1.22, "HSE06-D3(BJ)": -1.38, "ωB97M-V": -1.25, "spread": "0.36 eV (28%)"}, "vibrations": "calculated", "desorption": {"log10_prefactor_per_second_at_250_C": 17.3, "log10_rate_constant_per_second": {"r²SCAN+rVV10": [3.0, 5.8, 7.6], "rev-vdW-DF2": [6.1, 8.3, 9.7], "optB88-vdW": [3.8, 6.4, 8.1], "HSE06-D3(BJ)": [1.9, 4.9, 6.8], "ωB97M-V": [3.5, 6.1, 7.9], "spread": [4.2, 3.4, 2.9]}}}, "fastest_reaction_by_r²SCAN+rVV10_at_250_C": {"equation": "O–H* + HfCl₄ → O–HfCl₃* + HCl", "sort": "exchange of its Cl with the face's O–H", "lengths_at_its_top_Å": {"O–H, parting": 1.43, "H–Cl, forming": 1.41, "Hf–O, forming": 2.14}, "reaction_energy_with_the_by_product_in_the_gas_eV": {"r²SCAN+rVV10": -0.73, "rev-vdW-DF2": -0.61, "optB88-vdW": -0.75, "HSE06-D3(BJ)": -0.87, "ωB97M-V": -0.77, "spread": "0.26 eV (36%)"}, "desorption_barrier_of_the_by_product_eV": {"r²SCAN+rVV10": 0.3, "rev-vdW-DF2": 0.2, "optB88-vdW": 0.26, "HSE06-D3(BJ)": 0.22, "ωB97M-V": 0.25, "spread": "0.10 eV (33%)"}, "vibrations": "calculated", "log10_prefactor_per_second_at_250_C": 12.6}, "notes_on_the_results": {"doubts": ["D3's coefficients for W switch near these structures, by a step of about 0.12 eV for each such atom, so HSE06-D3(BJ)'s values are less sure."]}}, "SiO₂": {"cell": "1.45 nm², 101 atoms before the gas, 1×1 k-points and 540 eV", "whole_molecule": {"held_by": "2 bonds between its Hf and the face's O and 2 hydrogen bonds between its Cl and the face's H", "shortest_distances_Å": {"its Hf to the face's O": 2.32, "its Cl to the face's H": 2.36}, "its_most_stretched_bond": "Hf–Cl, by 6%", "bader_charge_of_the_bound_molecule_e": -0.04, "binding_energy_eV": {"r²SCAN+rVV10": -1.32, "rev-vdW-DF2": -1.03, "optB88-vdW": -1.28, "HSE06-D3(BJ)": -1.36, "ωB97M-V": -1.44, "spread": "0.41 eV (31%)"}, "vibrations": "calculated", "desorption": {"log10_prefactor_per_second_at_250_C": 17.4, "log10_rate_constant_per_second": {"r²SCAN+rVV10": [3.0, 5.7, 7.6], "rev-vdW-DF2": [6.4, 8.5, 9.9], "optB88-vdW": [3.5, 6.2, 8.0], "HSE06-D3(BJ)": [2.5, 5.4, 7.3], "ωB97M-V": [1.6, 4.6, 6.7], "spread": [4.8, 3.9, 3.2]}}}, "fastest_reaction_by_r²SCAN+rVV10_at_250_C": {"equation": "O–H* + HfCl₄ → O–HfCl₃* + HCl", "sort": "exchange of its Cl with the face's O–H", "lengths_at_its_top_Å": {"O–H, parting": 1.39, "H–Cl, forming": 1.43, "Hf–O, forming": 2.1}, "reaction_energy_with_the_by_product_in_the_gas_eV": {"r²SCAN+rVV10": -0.56, "rev-vdW-DF2": -0.43, "optB88-vdW": -0.59, "HSE06-D3(BJ)": -0.66, "ωB97M-V": -0.67, "spread": "0.24 eV (43%)"}, "desorption_barrier_of_the_by_product_eV": {"r²SCAN+rVV10": 0.5, "rev-vdW-DF2": 0.4, "optB88-vdW": 0.49, "HSE06-D3(BJ)": 0.43, "ωB97M-V": 0.49, "spread": "0.10 eV (20%)"}, "vibrations": "calculated", "log10_prefactor_per_second_at_250_C": 12.5}}}, "inhibitor_on_the_clean_surfaces": {"oxidised W": {"cell": "1.46 nm², 105 atoms before the gas, 1×1 k-points and 540 eV", "doubts": ["Some of these results are doubtful; see the notes after them."], "whole_molecule": {"held_by": "2 hydrogen bonds between its O and the face's H, 2 hydrogen bonds between its H and the face's O and 1 hydrogen bond between its P and the face's H", "shortest_distances_Å": {"its O to the face's H": 1.35, "its H to the face's O": 1.68, "its P to the face's H": 2.57}, "its_most_stretched_bond": "O–H, by 3%", "bader_charge_of_the_bound_molecule_e": 0.07, "binding_energy_eV": {"r²SCAN+rVV10": -1.66, "rev-vdW-DF2": -1.57, "optB88-vdW": -1.75, "HSE06-D3(BJ)": -1.62, "ωB97M-V": -1.56, "spread": "0.19 eV (11%)"}, "vibrations": "calculated", "desorption": {"log10_prefactor_per_second_at_250_C": 19.9, "log10_rate_constant_per_second": {"r²SCAN+rVV10": [0.2, 4.0, 6.5], "rev-vdW-DF2": [1.2, 4.8, 7.2], "optB88-vdW": [-0.9, 3.1, 5.8], "HSE06-D3(BJ)": [0.6, 4.3, 6.8], "ωB97M-V": [1.3, 4.9, 7.3], "spread": [2.2, 1.8, 1.5]}}}, "fastest_reaction_by_r²SCAN+rVV10_at_250_C": {"equation": "OH* + BuPO₃H₂ → O₂P(OH)Bu* + H₂O", "doubts": ["Some of these results are doubtful; see the notes after them."], "sort": "condensation of its O–H with the face's O–H group", "lengths_at_its_top_Å": {"O–H, parting": 1.23, "H–O, forming": 1.18, "W–O, forming": 2.08}, "reaction_energy_with_the_by_product_in_the_gas_eV": {"r²SCAN+rVV10": -1.16, "rev-vdW-DF2": -1.09, "optB88-vdW": -1.28, "HSE06-D3(BJ)": -1.42, "ωB97M-V": -1.17, "spread": "0.33 eV (28%)"}, "vibrations": "calculated and estimated", "log10_prefactor_per_second_at_250_C": 12.0, "notes_on_the_results": {"doubts": ["A constrained structure stands in for its transition state, so its rate is rough."]}}, "other_reactions": [{"equation": "BuPO₃H₂ → PC₄H₁₁O₃(H)*, with what it took from the face in brackets", "r²SCAN+rVV10": {"reaction_energy_eV": -1.71}, "notes_on_the_results": {"doubts": ["No barrier was found.", "At 250 °C its product mostly falls back."]}}, {"equation": "BuPO₃H₂ → O₂P(OH)Bu* + H*, by O–H scission", "doubts": ["Some of these results are doubtful; see the notes after them."], "r²SCAN+rVV10": {"reaction_energy_eV": -1.24}, "notes_on_the_results": {"doubts": ["At 250 °C its product mostly falls back.", "Another proposed path, which might be lower, came to nothing in DFT.", "Its product is only a shoulder just past the saddle, and no settled form of it was found."]}}], "notes_on_the_results": {"doubts": ["D3's coefficients for W switch near these structures, by a step of about 0.13 eV for each such atom, so HSE06-D3(BJ)'s values are less sure."]}}, "SiO₂": {"cell": "1.45 nm², 101 atoms before the gas, 1×1 k-points and 540 eV", "whole_molecule": {"held_by": "2 hydrogen bonds between its O and the face's H and 2 hydrogen bonds between its H and the face's O", "shortest_distances_Å": {"its O to the face's H": 1.61, "its H to the face's O": 1.77}, "bader_charge_of_the_bound_molecule_e": 0.02, "binding_energy_eV": {"r²SCAN+rVV10": -1.62, "rev-vdW-DF2": -1.52, "optB88-vdW": -1.73, "HSE06-D3(BJ)": -1.7, "ωB97M-V": -1.57, "spread": "0.21 eV (13%)"}, "vibrations": "calculated", "desorption": {"log10_prefactor_per_second_at_250_C": 20.7, "log10_rate_constant_per_second": {"r²SCAN+rVV10": [2.3, 5.8, 8.2], "rev-vdW-DF2": [3.5, 6.8, 9.0], "optB88-vdW": [1.0, 4.8, 7.3], "HSE06-D3(BJ)": [1.3, 5.0, 7.5], "ωB97M-V": [2.9, 6.3, 8.6], "spread": [2.5, 2.0, 1.7]}}}, "fastest_reaction_by_r²SCAN+rVV10_at_250_C": {"equation": "OH* + BuPO₃H₂ → O₂P(OH)Bu* + H₂O", "sort": "condensation of its O–H with the face's O–H group", "lengths_at_its_top_Å": {"O–H, parting": 1.57, "Si–O, parting": 2.0, "H–O, forming": 1.0, "Si–O, forming": 1.71}, "reaction_energy_with_the_by_product_in_the_gas_eV": {"r²SCAN+rVV10": -0.85, "rev-vdW-DF2": -0.8, "optB88-vdW": -0.96, "HSE06-D3(BJ)": -0.97, "ωB97M-V": -0.88, "spread": "0.17 eV (20%)"}, "the_same_with_the_product_settled_to_a_lower_form_which_the_rates_do_not_use_eV": {"r²SCAN+rVV10": -1.06, "rev-vdW-DF2": -1.01, "optB88-vdW": -1.19, "HSE06-D3(BJ)": -1.18, "ωB97M-V": -1.04, "spread": "0.18 eV (17%)"}, "desorption_barrier_of_the_by_product_eV": {"r²SCAN+rVV10": 0.46, "rev-vdW-DF2": 0.36, "optB88-vdW": 0.41, "HSE06-D3(BJ)": 0.38, "ωB97M-V": 0.41, "spread": "0.10 eV (22%)"}, "vibrations": "calculated", "log10_prefactor_per_second_at_250_C": 12.1}, "other_reactions": [{"equation": "BuPO₃H₂ → O₂P(OH)Bu* + H*, by O–H scission, opening one of the face's Si–O bonds", "doubts": ["Some of these results are doubtful; see the notes after them."], "r²SCAN+rVV10": {"reaction_energy_eV": -1.45}, "notes_on_the_results": {"doubts": ["At 250 °C its product mostly falls back.", "Its top has no imaginary vibration among the atoms that were moved, so it's very flat, or needs more of the face to move.", "Its reaction energy is that of a lower form of the product, to which no way was calculated."]}}]}}, "inhibitor_layers": {"oxidised W": {"form": "a layer of PC₄H₁₀O₃ from BuPO₃H₂, held by O–W bonds, in place of some of the face's OH (BuPO₃H₂ + OH* → PC₄H₁₀O₃* + H₂O)", "doubts": ["Some of these results are doubtful; see the notes after them."], "molecules_in_the_cell": 2, "molecules_per_nm2": 1.4, "height_Å": 3.4, "bonds_to_the_face": {"O–W": {"for_each_molecule": 1.0, "mean_Å": 1.94}}, "hydrogen_bonds": {"the face's O–H to its O": {"for_each_molecule": 1.5, "mean_Å": 1.56}, "its O–H to the face's O": {"for_each_molecule": 1.0, "mean_Å": 1.88}}, "share_of_the_face_hidden_from_above": 0.56, "widest_opening_from_above_Å": 5.3, "widest_opening_with_one_missing_Å": 8.0, "face's_protons_left_in_the_cell": {"O–H": 4}, "energy_of_adding_the_first_eV": {"r²SCAN+rVV10": -1.2, "rev-vdW-DF2": -1.11, "optB88-vdW": -1.31, "HSE06-D3(BJ)": -1.25, "ωB97M-V": -1.2, "spread": "0.20 eV (17%)"}, "loss_by_heat": {"equation": "C₄H₁₀O₃P* + H* → BuPO₃H₂", "doubts": ["Some of these results are doubtful; see the notes after them."], "note": "In r²SCAN+rVV10 its top is crossed far faster than this, and the rate is set by the escape of what leaves.", "reaction_energy_with_the_by_product_adsorbed_eV": {"r²SCAN+rVV10": 0.15, "rev-vdW-DF2": 0.14, "optB88-vdW": 0.14, "HSE06-D3(BJ)": 0.17, "ωB97M-V": 0.18, "spread": "0.04 eV (27%)"}, "reaction_energy_with_the_by_product_in_the_gas_eV": {"r²SCAN+rVV10": 2.6, "rev-vdW-DF2": 2.37, "optB88-vdW": 2.67, "HSE06-D3(BJ)": 2.63, "ωB97M-V": 2.66, "spread": "0.30 eV (12%)"}, "vibrations": "calculated", "notes_on_the_results": {"doubts": ["D3's coefficients for W switch near these structures, by a step of about 0.13 eV for each such atom, so HSE06-D3(BJ)'s values are less sure."]}}, "loss_by_H₂O": {"equation": "C₄H₁₀O₃P* + H₂O → BuPO₃H₂ + OH*", "doubts": ["Its top is the highest structure on the lowest way through all that DFT's search calculated, and may be no true saddle.", "Where a top has no imaginary vibration, its softest one is taken as the reaction's.", "Some of these results are doubtful; see the notes after them."], "vibrations": "calculated", "notes_on_the_results": {"doubts": ["An approximate top stands in for its transition state, so its rate is rough.", "Its top has no imaginary vibration among the atoms that were moved, so it's very flat, or needs more of the face to move.", "D3's coefficients for W switch near these structures, by a step of about 0.13 eV for each such atom, so HSE06-D3(BJ)'s values are less sure."]}}, "notes_on_the_results": {"doubts": ["The layer that we call full hides 56% of the face, not counting the face's own groups, and has an opening 5.3 Å wide. One more molecule can be added, and only our criterion on its energy stops the layer there.", "D3's coefficients for W switch near these structures, by a step of about 0.13 eV for each such atom, so HSE06-D3(BJ)'s values are less sure."]}}, "SiO₂": {"form": "a layer of PC₄H₁₀O₃ from BuPO₃H₂, held by O–Si bonds, in place of some of the face's OH (BuPO₃H₂ + OH* → PC₄H₁₀O₃* + H₂O)", "molecules_in_the_cell": 5, "molecules_per_nm2": 3.4, "height_Å": 6.0, "bonds_to_the_face": {"O–Si": {"for_each_molecule": 1.0, "mean_Å": 1.62}}, "hydrogen_bonds": {"the face's O–H to its O": {"for_each_molecule": 0.2, "mean_Å": 1.59}, "its O–H to the face's O": {"for_each_molecule": 0.2, "mean_Å": 1.89}}, "share_of_the_face_hidden_from_above": 0.88, "widest_opening_from_above_Å": 2.2, "widest_opening_with_one_missing_Å": 2.9, "face's_protons_left_in_the_cell": {"O–H": 1}, "energy_of_adding_the_first_eV": {"r²SCAN+rVV10": -1.03, "rev-vdW-DF2": -1.0, "optB88-vdW": -1.17, "HSE06-D3(BJ)": -1.16, "ωB97M-V": -1.01, "spread": "0.17 eV (17%)"}, "loss_by_heat": {"equation": "C₄H₁₀O₃P* + H* → BuPO₃H₂", "doubts": ["Some of these results are doubtful; see the notes after them."], "note": "In r²SCAN+rVV10 its top is crossed far faster than this, and the rate is set by the escape of what leaves.", "reaction_energy_with_the_by_product_in_the_gas_eV": {"r²SCAN+rVV10": 3.76, "rev-vdW-DF2": 3.46, "optB88-vdW": 3.73, "HSE06-D3(BJ)": 3.72, "ωB97M-V": 3.72, "spread": "0.30 eV (8%)"}, "vibrations": "calculated", "notes_on_the_results": {"doubts": ["The layer is crowded, in that its weakest molecule gains 0.4 eV less than a lone one in r²SCAN+rVV10. Any one molecule's loss can relieve that, so a fast loss may only thin the layer.", "At the end of the path of C₄H₁₀O₃P* + H* → BuPO₃H₂, what should leave has given a proton away, and is still bonded to the face's Si. So that state isn't the equation's products, and no energy is given for those on the surface."]}}, "loss_by_H₂O": {"equation": "C₄H₁₀O₃P* + H₂O → BuPO₃H₂ + OH*", "doubts": ["Some of these results are doubtful; see the notes after them."], "vibrations": "calculated", "notes_on_the_results": {"doubts": ["One of its bonds parts where no saddle was located, so its saddle is that of another stage.", "The layer is crowded, in that its weakest molecule gains 0.4 eV less than a lone one in r²SCAN+rVV10. Any one molecule's loss can relieve that, so a fast loss may only thin the layer."]}}}}, "precursor_on_a_full_layer": {"oxidised W": {"note": "These take the layer as given, though r²SCAN+rVV10 doesn't show it to stay at 350 °C.", "cell": "1.46 nm², with 137 atoms in the slab and its layer, 1×1 k-points and a cutoff of 540 eV", "doubts": ["Some of these results are doubtful; see the notes after them."], "whole_molecule": {"held_by": "bonding of its Hf to the face's O, bonding of its Hf to an inhibitor's O and hydrogen bonding of its Cl to an inhibitor's H", "shortest_distances_Å": {"its Cl to an inhibitor's H": 2.02, "its Hf to an inhibitor's O": 2.5, "its Hf to the face's O": 2.19}, "height_of_its_Hf_above_the_undisturbed_layer's_highest_heavy_atom_Å": -0.3, "bader_charge_of_the_bound_molecule_e": -0.02, "binding_energy_eV": {"r²SCAN+rVV10": -1.2, "rev-vdW-DF2": -0.96, "optB88-vdW": -1.23, "HSE06-D3(BJ)": -1.28, "ωB97M-V": -1.24, "spread": "0.32 eV (27%)"}, "vibrations": "estimated", "desorption": {"log10_prefactor_per_second_at_250_C": 17.4, "log10_rate_constant_per_second": {"r²SCAN+rVV10": [3.8, 6.4, 8.2], "rev-vdW-DF2": [6.7, 8.8, 10.1], "optB88-vdW": [3.5, 6.2, 8.0], "HSE06-D3(BJ)": [2.8, 5.6, 7.5], "ωB97M-V": [3.3, 6.0, 7.9], "spread": [3.9, 3.2, 2.6]}}}, "fastest_reaction_by_r²SCAN+rVV10_at_250_C": {"equation": "[C₄H₉O₃P]H* + HfCl₄ → [C₄H₉O₃P]HfCl₃* + HCl, where the inhibitor's group is in square brackets", "doubts": ["Some of these results are doubtful; see the notes after them."], "sort": "an attack at the inhibitor's own O–H", "lengths_at_its_top_Å": {"O–H, parting": 1.32, "H–Cl, forming": 1.48, "Hf–O, forming": 2.29}, "reaction_energy_with_the_by_product_in_the_gas_eV": {"r²SCAN+rVV10": -0.79, "rev-vdW-DF2": -0.64, "optB88-vdW": -0.84, "HSE06-D3(BJ)": -0.94, "ωB97M-V": -0.89, "spread": "0.30 eV (38%)"}, "vibrations": "calculated and estimated", "log10_prefactor_per_second_at_250_C": 13.0, "notes_on_the_results": {"doubts": ["Its saddle wasn't followed down to the reactants and the products.", "In DFT its products didn't keep the equation's bonds while they lay together on the surface, so only their energy apart is given."]}}, "other_reactions": [{"equation": "O–H* + HfCl₄ → O–HfCl₃* + HCl", "doubts": ["Some of these results are doubtful; see the notes after them."], "r²SCAN+rVV10": {"reaction_energy_with_the_by_product_in_the_gas_eV": -0.79}, "notes_on_the_results": {"doubts": ["Other bonds changed too, or an inhibitor was pushed up, and the energies include that."]}}], "notes_on_the_results": {"doubts": ["D3's coefficients for W switch near these structures, by a step of about 0.13 eV for each such atom, so HSE06-D3(BJ)'s values are less sure."]}}, "SiO₂": {"cell": "1.45 nm², with 181 atoms in the slab and its layer, 1×1 k-points and a cutoff of 540 eV", "doubts": ["Some of these results are doubtful; see the notes after them."], "whole_molecule": {"held_by": "bonding of its Hf to an inhibitor's O and hydrogen bonding of its Cl to an inhibitor's H", "shortest_distances_Å": {"its Cl to an inhibitor's H": 2.11, "its Hf to an inhibitor's O": 2.06}, "height_of_its_Hf_above_the_undisturbed_layer's_highest_heavy_atom_Å": -3.4, "bader_charge_of_the_bound_molecule_e": -0.12, "binding_energy_eV": {"r²SCAN+rVV10": -2.01, "rev-vdW-DF2": -1.62, "optB88-vdW": -1.96, "HSE06-D3(BJ)": -2.02, "ωB97M-V": -2.24, "spread": "0.62 eV (31%)"}, "vibrations": "estimated", "desorption": {"log10_prefactor_per_second_at_250_C": 17.2, "log10_rate_constant_per_second": {"r²SCAN+rVV10": [-6.1, -1.7, 1.4], "rev-vdW-DF2": [-1.5, 2.1, 4.5], "optB88-vdW": [-5.5, -1.2, 1.8], "HSE06-D3(BJ)": [-6.2, -1.7, 1.3], "ωB97M-V": [-8.8, -3.8, -0.5], "spread": [7.3, 5.9, 5.0]}}}, "other_reactions": [{"equation": "O–H* + HfCl₄ → O–HfCl₃* + HCl", "doubts": ["Some of these results are doubtful; see the notes after them."], "r²SCAN+rVV10": {"reaction_energy_with_the_by_product_in_the_gas_eV": -0.07}, "notes_on_the_results": {"doubts": ["Its saddle wasn't followed down to the reactants and the products.", "In DFT its products didn't keep the equation's bonds while they lay together on the surface, so only their energy apart is given.", "Other bonds changed too, or an inhibitor was pushed up, and the energies include that."]}}], "notes_on_the_results": {"doubts": ["A proton of the surface has already moved in the bound state, from which no path was searched, so a barrier from it is an upper limit, and a rate that waits on it a lower one.", "Other bonds changed too, or an inhibitor was pushed up, and the energies include that."]}}}, "precursor_on_a_layer_with_one_molecule_missing": {"oxidised W": {"note": "These take the layer as given, though r²SCAN+rVV10 doesn't show it to stay at 350 °C.", "cell": "1.46 nm², with 121 atoms in the slab and its layer, 1×1 k-points and a cutoff of 540 eV", "doubts": ["Some of these results are doubtful; see the notes after them."], "whole_molecule": {"held_by": "bonding of its Hf to the face's O, bonding of its Hf to an inhibitor's O, hydrogen bonding of its Cl to an inhibitor's H and hydrogen bonding of its Cl to the face's H", "shortest_distances_Å": {"its Cl to an inhibitor's H": 2.4, "its Hf to an inhibitor's O": 2.44, "its Hf to the face's O": 2.18}, "height_of_its_Hf_above_the_undisturbed_layer's_highest_heavy_atom_Å": -0.3, "bader_charge_of_the_bound_molecule_e": -0.04, "binding_energy_eV": {"r²SCAN+rVV10": -1.17, "rev-vdW-DF2": -0.92, "optB88-vdW": -1.14, "HSE06-D3(BJ)": -1.27, "ωB97M-V": -1.24, "spread": "0.35 eV (30%)"}, "vibrations": "estimated", "desorption": {"log10_prefactor_per_second_at_250_C": 17.3, "log10_rate_constant_per_second": {"r²SCAN+rVV10": [3.5, 6.1, 7.9], "rev-vdW-DF2": [6.4, 8.5, 9.9], "optB88-vdW": [3.8, 6.4, 8.1], "HSE06-D3(BJ)": [2.3, 5.2, 7.1], "ωB97M-V": [2.7, 5.5, 7.4], "spread": [4.1, 3.3, 2.8]}}}, "fastest_reaction_by_r²SCAN+rVV10_at_250_C": {"equation": "[C₄H₉O₃P]H* + HfCl₄ → [C₄H₉O₃P]HfCl₃* + HCl, where the inhibitor's group is in square brackets", "sort": "an attack at the inhibitor's own O–H", "lengths_at_its_top_Å": {"O–H, parting": 1.34, "H–Cl, forming": 1.45, "Hf–O, forming": 2.21}, "reaction_energy_with_the_by_product_in_the_gas_eV": {"r²SCAN+rVV10": -0.6, "rev-vdW-DF2": -0.48, "optB88-vdW": -0.63, "HSE06-D3(BJ)": -0.71, "ωB97M-V": -0.66, "spread": "0.23 eV (38%)"}, "desorption_barrier_of_the_by_product_eV": {"r²SCAN+rVV10": 0.38, "rev-vdW-DF2": 0.31, "optB88-vdW": 0.39, "HSE06-D3(BJ)": 0.35, "ωB97M-V": 0.38, "spread": "0.08 eV (21%)"}, "vibrations": "calculated and estimated", "log10_prefactor_per_second_at_250_C": 13.1}, "other_reactions": [{"equation": "O–H* + HfCl₄ → O–HfCl₃* + HCl", "r²SCAN+rVV10": {"reaction_energy_with_the_by_product_in_the_gas_eV": -0.91}}], "notes_on_the_results": {"doubts": ["D3's coefficients for W switch near these structures, by a step of about 0.13 eV for each such atom, so HSE06-D3(BJ)'s values are less sure."]}}, "SiO₂": {"cell": "1.45 nm², with 165 atoms in the slab and its layer, 1×1 k-points and a cutoff of 540 eV", "whole_molecule": {"held_by": "bonding of its Hf to an inhibitor's O, hydrogen bonding of its Cl to an inhibitor's H and hydrogen bonding of its Cl to the face's H", "shortest_distances_Å": {"its Cl to an inhibitor's H": 2.13, "its Hf to an inhibitor's O": 2.1}, "height_of_its_Hf_above_the_undisturbed_layer's_highest_heavy_atom_Å": -3.0, "bader_charge_of_the_bound_molecule_e": -0.1, "binding_energy_eV": {"r²SCAN+rVV10": -2.31, "rev-vdW-DF2": -1.99, "optB88-vdW": -2.47, "HSE06-D3(BJ)": -2.4, "ωB97M-V": -2.63, "spread": "0.64 eV (28%)"}, "vibrations": "estimated", "desorption": {"log10_prefactor_per_second_at_250_C": 18.0, "log10_rate_constant_per_second": {"r²SCAN+rVV10": [-9.6, -4.3, -0.8], "rev-vdW-DF2": [-5.8, -1.3, 1.8], "optB88-vdW": [-11.6, -5.9, -2.1], "HSE06-D3(BJ)": [-10.7, -5.2, -1.5], "ωB97M-V": [-13.4, -7.4, -3.3], "spread": [7.6, 6.1, 5.1]}}}, "other_reactions": [{"equation": "O–H* + HfCl₄ → O–HfCl₃* + HCl", "r²SCAN+rVV10": {"reaction_energy_with_the_by_product_in_the_gas_eV": -0.95}}]}}, "comparison": {"about": "These are calculated steps on ideal slabs, and no forecast of whether or where a film grows, even where the methods agree. A rule that we built on such steps called 22 of 50 published cases of selective deposition rightly (44%), where always saying “no selectivity” gets 25. What follows comes from the same states as the rates above. The precursor's uptake is how often an empty site gains it for at least a second. Where the bound molecule stays that long, every collision is assumed to count, less any that a calculated saddle before that state turns back. Otherwise it's the collisions times the chance of its likeliest reaction that leaves its central atom there. It has a range where a product can fall back or carry that atom off, or where the whole molecule, if it ignored its neighbours, would fill most sites but leaves within a second, as the further step that uses that state up takes a second or no time. Where r²SCAN+rVV10 has a by-product leave within that second, its calculated exit is the further step, and gives no range. By our own criterion the inhibitor stays where a lone molecule takes the layer's form within 100 s at 100 Pa, and then can't return to the gas within a second. A form that loses an H to a metal, or an acidic one to a bare metallic nitride's N or a metal's adsorbed O (whose hop to the metal is assumed), stays instead unless it's over 0.2 eV uphill in free energy, with that H adsorbed or gone as H₂ at 0.1 Pa, and always where we lack the H's energy. The layer is then taken to be complete, unless heat removes one of its molecules, or takes one over the top of a scission on a metal (other than a β hydrogen's), within a second, which may only thin it, and the precursor then has no rate. Nor has it where a form that wouldn't last crosses such a top, or loses one of two fragments other than H, sooner than it returns to the gas. Otherwise, where no form stays the surface is taken to be clean, though a few molecules may still break there, and where only another form does, whose layer wasn't calculated, the precursor has no rate. A layer is full by our own cut-off on what a further molecule gains, and a missing molecule's site is as it was before the inhibitor came. Further bonds, cross-links and reactions of a molecule's leftover ligands are left out, and only a few sorts of loss were searched. A form that has given off a by-product is assumed not to return, though on a hydroxylated oxide it might, by taking a neighbouring OH's proton.", "the_inhibitor's_fate": {"oxidised W": {"r²SCAN+rVV10": ["stays", "stays", "thins or decomposes"], "rev-vdW-DF2": ["stays", "stays", "thins or decomposes"], "optB88-vdW": ["stays", "stays", "thins or decomposes"], "HSE06-D3(BJ)": ["stays", "stays", "thins or decomposes"], "ωB97M-V": ["stays", "stays", "thins or decomposes"]}, "SiO₂": {"r²SCAN+rVV10": ["stays", "stays", "stays"], "rev-vdW-DF2": ["stays", "stays", "stays"], "optB88-vdW": ["stays", "stays", "stays"], "HSE06-D3(BJ)": ["stays", "stays", "stays"], "ωB97M-V": ["stays", "stays", "stays"]}}, "log10_of_the_precursor's_uptake_on_oxidised W_over_that_on_SiO₂": {"without the inhibitor": {"r²SCAN+rVV10": [0.0, 0.0, 0.0], "rev-vdW-DF2": [0.1, 0.4, 0.9], "optB88-vdW": [0.0, 0.0, 0.1], "HSE06-D3(BJ)": [0.0, 0.0, 0.0], "ωB97M-V": [0.0, 0.0, 0.0], "spread": [0.1, 0.4, 0.9]}}, "at_250_C": {"the inhibitor": "By r²SCAN+rVV10, on oxidised W the inhibitor stays, and on SiO₂ it stays. On oxidised W the inhibitor's own barrier is rough, as its top is no saddle. On oxidised W one more molecule would still lower the free energy, by about 0.4 eV, so a real layer may be denser, and may block better. On oxidised W the layer that we call full hides only 56% of the face, not counting any groups of the face's own.", "without the inhibitor": "By r²SCAN+rVV10, on oxidised W the precursor is taken up by reacting (O–H* + HfCl₄ → O–HfCl₃* + HCl), at about 10^4 s⁻¹. On SiO₂ the precursor is taken up by reacting (O–H* + HfCl₄ → O–HfCl₃* + HCl), at about 10^4 s⁻¹. Its calculated uptake is within tenfold on the two by all 5 methods. It's over 1 s⁻¹ on both by all 5 methods."}}, "run_times": {"about": "Measured hours of all the calculations that this pair draws on, most of which other records share. A card is a GPU.", "programs": ["dft", "dft", "PET-MAD-S 1.6.0", "dft-python", "simple-dftd3 1.7"], "r²SCAN+rVV10": {"core_hours": 1494.4}, "rev-vdW-DF2": {"core_hours": 41.3}, "optB88-vdW": {"core_hours": 38.21}, "HSE06-D3(BJ)": {"core_hours": 188.25, "card_hours": 0.27}, "ωB97M-V": {"core_hours": 598.9, "card_hours": 0.62}, "searches, and other runs": {"core_hours": 888.47, "card_hours": 0.36}}}